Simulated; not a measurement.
{"formula": "V4Mo2Cr3", "space_group": "P-3m1", "property": "plasma frequency and Fermi velocity", "method": {"name": "r²SCAN", "program": "The DFT code and BoltzTraP2 26.3.1", "known_error": "In our tests on 28 metals, its plasma frequencies missed the measured ones by 13% in the median and were mostly too high, most of all in the magnets Fe and FeSn, at 1.7 and 2.6 times the measured."}, "notes": ["BoltzTraP2 interpolated the bands from 1429 irreducible k-points. The sums over the Fermi surface are at 300 K, without spin–orbit coupling. The plasma frequency is Drude's, unscreened. All electrons are taken to have one mean free path λ, which isn't calculated. Correlations that make electrons heavier are left out.", "These are the figures of the magnetic order that is given, and can change much with that order.", "The remaining notes are on the crystal's structure and ground state.", "r²SCAN puts the magnetic metals Cr, Fe and Co too low in energy beside many of their compounds, so one that has been made can seem unstable, most of all where that element is among its competing phases.", "r²SCAN can give a metal moments that are too large, or that the real one lacks, and can choose the wrong order."], "structure": {"cell": {"a": 4.196, "c": 7.944}, "sites": [["V", "2c", 0, 0, 0.3321], ["V", "2d", "1/3", "2/3", 0.1096], ["Mo", "2d", "1/3", "2/3", 0.777], ["Cr", "1a", 0, 0, 0], ["Cr", "2d", "1/3", "2/3", 0.4491]], "relaxed_in": "r²SCAN", "starting_structure": "a calculated one from the Alexandria database"}, "values": {"plasma_frequency_eV": 4.33, "rms_fermi_velocity_1e5_m_per_s": 3.54, "resistivity_times_mean_free_path_1e-16_ohm_m2": 10.4, "lowest_plasma_frequency_eV": 4.13, "highest_plasma_frequency_eV": 4.42, "resistivity_times_mean_free_path_along_best_axis_1e-16_ohm_m2": 9.55, "resistivity_times_mean_free_path_along_worst_axis_1e-16_ohm_m2": 12.7, "spin_polarisation_of_current_percent": -1}, "ground_state": {"method": "r²SCAN", "program": "dft", "energy_above_hull_meV_per_atom": 65, "magnetic_order": "ferrimagnetic"}, "notes_on_the_results": {"notes": ["The plasma frequency is 4.42 eV in the ab plane and 4.13 along c, with a root mean square of 4.33.", "The resistivity times λ is 9.55 × 10⁻¹⁶ Ω m² in the ab plane and 12.7 along c, with a harmonic mean of 10.4.", "The mean plasma frequency is 3.04 eV for the majority spin and 3.08 eV for the minority spin, which add in squares. In these sums the two spins have 0.32 and 0.45 states per eV and atom, with root-mean-square velocities of 3.86 and 3.30 × 10⁵ m/s. With one relaxation time, the current's spin polarisation is 1%, in favour of the minority spin."]}, "run_times": {"this_property": ["r²SCAN single point with band energies, 8 runs (9 atoms, 1,176 k-points, spin-polarised): from 28 s (bands at 84 k-points) to 68 s (bands at 715 k-points) on 16 vCPUs (AMD EPYC), summing to 6.5 min.", "BoltzTraP2, band interpolation and Boltzmann transport, 4 runs (9 atoms, 13 bands): from 6 s (84 irreducible k-points) to 18 s (1,429 irreducible k-points) on 4 vCPUs (AMD EPYC), summing to 38 s.", "Together these used 1.8 vCPU-hours."]}}